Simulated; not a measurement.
{"formula": "GeNb3S6", "space_group": "P6_3/mcm", "property": "electric field gradients and quadrupole couplings", "method": {"name": "r²SCAN", "program": "dft", "known_error": "In our tests on 74 crystals, 83 quadrupole couplings of various elements lay typically 10% from the measured ones, and within 25% four times in five, though small ones can be far off."}, "notes": ["The gradients are for atoms at rest. Vzz is the tensor's principal value of largest size. A coupling is the size of eQVzz/h, for the isotope's tabulated quadrupole moment Q (Stone, IAEA, INDC(NDS)-0833, 2021). A site's number counts its element's sites in the structure's order."], "caution": "Some of these results are doubtful; see the notes after them.", "structure": {"cell": {"a": 5.81, "c": 13.557}, "sites": [["Ge", "2b", 0, 0, 0], ["Nb", "2a", 0, 0, 0.25], ["Nb", "4c", "1/3", "2/3", 0.25], ["S", "12k", 0.3339, 0, 0.135]], "relaxed_in": "r²SCAN", "starting_structure": "a measured one from the Crystallography Open Database"}, "values": {"sites": {"Ge": {"Vzz_1e21_V_per_m2": 0.39, "asymmetry": 0.0, "isotope": "73Ge", "quadrupole_coupling_size_MHz": 1.86, "highest_NQR_line_MHz": 0.311}, "Nb1": {"Vzz_1e21_V_per_m2": -5.58, "asymmetry": 0.0, "Vzz_axis": "along c", "isotope": "93Nb", "quadrupole_coupling_size_MHz": 43.2, "highest_NQR_line_MHz": 7.19}, "Nb2": {"Vzz_1e21_V_per_m2": -2.62, "asymmetry": 0.0, "Vzz_axis": "along c", "isotope": "93Nb", "quadrupole_coupling_size_MHz": 20.3, "highest_NQR_line_MHz": 3.38}, "S": {"Vzz_1e21_V_per_m2": 3.65, "asymmetry": 0.6, "isotope": "33S", "quadrupole_coupling_size_MHz": 6.13, "highest_NQR_line_MHz": 3.25}}}, "ground_state": {"method": "r²SCAN", "program": "dft", "energy_above_hull_meV_per_atom": 0, "magnetic_order": "none"}, "notes_on_the_results": {"notes": ["By Löwdin's projections, Nb1's d orbitals hold 4.12 electrons, and dxy + dx²−y² − (dxz + dyz)/2 − dz² is −0.05, with z along the axis of Vzz; Nb2's d orbitals hold 4.16 electrons, and dxy + dx²−y² − (dxz + dyz)/2 − dz² is +0.09, with z along the axis of Vzz. These counts move charge from anions to cations, so they compare only between sites with like neighbours, and to about 0.03 electron. A positive imbalance makes Vzz more positive, but uneven p orbitals, which aren't counted, often outweigh it.", "At Ge and S, a coarser mesh of k-points may change the gradient by up to a quarter, or by 0.04 × 10²¹ V/m² where it is small."]}, "run_times": {"this_property": ["r²SCAN single point with electric field gradients, 2 runs (20 atoms): 8 s (324 k-points) and 10 s (605 k-points) on 16 vCPUs.", "r²SCAN single point (20 atoms, 324 k-points): 15 s on 16 vCPUs (AMD EPYC).", "Together these used 8.8 vCPU-minutes."]}}